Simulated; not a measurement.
{"formula": "Ti", "space_group": "P6_3/mmc", "property": "a first look at the mean thermal expansion and, from orthorhombic up, each axis's", "method": {"name": "quasi-harmonic phonons in a learned potential, starting from the crystal as relaxed in r²SCAN", "program": "the learned potential PET-OMAD", "settings": {"potential": "PET-OMAD"}, "run_in": "PET-OMAD", "by_quantity": ["bulk modulus: PET-OMAD, Reuss's bound at 300 K, on a structure that the potential relaxed and DFT didn't", "Grüneisen parameter: PET-OMAD, quasi-harmonic to first order, on a structure that the potential relaxed and DFT didn't, at 300 K", "heat capacity: PET-OMAD, quasi-harmonic to first order, at constant pressure, on a structure that the potential relaxed and DFT didn't, at 300 K", "linear thermal expansion: PET-OMAD, quasi-harmonic to first order, on a structure that the potential relaxed and DFT didn't, at 300 K; a mean over directions", "mean linear thermal expansion: PET-OMAD, quasi-harmonic to first order, on a structure that the potential relaxed and DFT didn't; a mean over directions"], "in_general": "The potential, not DFT, relaxes the crystal, whose phonons are calculated with it pulled and pushed. Grüneisen's relation gives the expansion, at the volume of 0 K. A potential's phonons can change erratically with strain. Which axis expands most is often wrong. The potential gives the forces and stresses. Our own scripts relax the crystal and take its compliance and force constants by finite differences, phonopy interpolates those, and the scripts sum over the modes.", "caveats": ["The phonons are on a dense mesh, with the crystal pulled and pushed a little. The axes are those of its cell in P6_3/mmc, with a = 2.90 and c = 4.58 Å. The values along them are very unsure: the length of our pulls alone can part two equivalent directions by 10 × 10⁻⁶/K, as it did when hcp Zr was treated as orthorhombic.", "In our test PET-OMAD ranked the axes rightly for only 11 of 22 crystals. It leaves out electrons, spins, defects, melting and other changes of phase, and any anharmonicity beyond the modes' shift with strain.", "This first-order formula was chosen here over the full quasi-harmonic one because it matched measured expansions better, and this crystal may have been among those compared."]}, "notes": ["Thermal expansion, quasi-harmonic to first order, in the learned potential PET-OMAD, which learned PBEsol. The potential itself relaxed the crystal, to 16.71 Å³ per atom, and every value here is for that structure, which DFT didn't relax. The phonons are on a dense mesh, with the crystal pulled and pushed a little. The axes are those of its cell in P6_3/mmc, with a = 2.90 and c = 4.58 Å. The values along them are very unsure: the length of our pulls alone can part two equivalent directions by 10 × 10⁻⁶/K, as it did when hcp Zr was treated as orthorhombic. In our test PET-OMAD ranked the axes rightly for only 11 of 22 crystals. It leaves out electrons, spins, defects, melting and other changes of phase, and any anharmonicity beyond the modes' shift with strain."], "structure": {"cell": {"a": 2.936, "c": 4.638}, "sites": [["Ti", "2c", "1/3", "2/3", 0.25]], "relaxed_in": "r²SCAN", "starting_structure": "a measured one from the Crystallography Open Database"}, "values": {"mean_linear_thermal_expansion_at_300_K_by_a_learned_potential_in_10⁻⁶/K": 6.1, "mean_linear_thermal_expansion_from_300_to_1000_K_by_a_learned_potential_in_10⁻⁶/K": 6.5, "mean_Grüneisen_parameter_at_300_K_by_a_learned_potential": 0.79, "thermal_pressure_coefficient_at_300_K_by_a_learned_potential_in_MPa/K": 1.83, "Reuss_bulk_modulus_at_300_K_by_a_learned_potential_in_GPa": "99.2 (and 102.0 at 0 K without vibrations)", "heat_capacity_at_constant_pressure_at_300_K_by_a_learned_potential_in_J/(K·mol_of_atoms)": 23.4, "thermal_expansion_along_a_at_300_K_by_a_learned_potential_in_10⁻⁶/K": 7.4, "thermal_expansion_along_b_at_300_K_by_a_learned_potential_in_10⁻⁶/K": 7.4, "thermal_expansion_along_c_at_300_K_by_a_learned_potential_in_10⁻⁶/K": 3.4}, "notes_on_the_results": {"notes": ["At 300 K the mean linear coefficient is 6.1 × 10⁻⁶/K: 7.4 across c and 3.4 along c. The mean coefficient is 3.2 at 100 K, 5.4 at 200 K, 6.3 at 400 K, 6.4 at 500 K, 6.5 at 700 K, 6.6 at 1000 K and 6.6 at 1300 K, and averages 6.5 from 300 to 1000 K. The modes and the stiffness are kept as at 0 K, so a real crystal's coefficient usually rises further when hot.", "At 300 K the coefficient is the mean Grüneisen parameter, 0.79, times the heat capacity, 2.31 J/(K cm³), over three times the bulk modulus, 100.6 GPa by Reuss's bound, all at the volume that zero-point motion gives at 0 K. The first two multiply to the thermal pressure coefficient, by which the pressure rises at fixed volume: 1.83 MPa/K.", "The lowest third of the modes, at 118 cm⁻¹ on average, have a Grüneisen parameter of 0.18, and add 0.5 × 10⁻⁶/K to the mean coefficient. For the middle third (190 cm⁻¹) those are 0.86 and 2.2, and for the highest (241 cm⁻¹) 1.39 and 3.4.", "If the cell were held, the thermal pressure would grow by 1.93 across c and 1.59 along c, in MPa/K. The compliances that turn that into strain, at the volume of 0 K, are S₁₁ + S₁₂ = 5.25, S₁₃ = −1.74 and S₃₃ = 6.38 per TPa.", "Zero-point motion changes the static crystal's volume by +0.31%, and warming to 300 K by a further +0.34%. That takes the bulk modulus from the static crystal's 102.0 GPa to 99.2. The heat capacity at 300 K is 23.3 J/(K·mol of atoms) at constant volume, and 23.4 at constant pressure."]}, "run_times": {"this_calculation": ["The learned potential PET-OMAD, relaxation (2 atoms): 10 s on 4 vCPUs (Intel Xeon).", "The learned potential PET-OMAD, relaxation, and quasi-harmonic phonons in supercells (2-atom unit cell): 22 s on 4 vCPUs (Intel Xeon).", "Together these used 2.1 vCPU-minutes."]}}